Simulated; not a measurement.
{"formula": "InGaTiF6", "space_group": "C2", "property": "refractive index and optical absorption", "method": {"name": "r²SCAN+U by independent particles, moved to HSE06's gap, without excitons, local fields, phonons or spin–orbit coupling", "program": "dft", "known_error": "In our tests on 54 crystals with direct gaps over 1.2 eV, it missed the refractive index measured below the gap by 3% on average, while Abbe numbers were about a quarter too high, and absorption near the edge was often only half the measured."}, "notes": ["Local fields would lower the index and the absorption most for light polarised perpendicular to its layers. In our tests on four layered semiconductors, that index less the one within the layers was 0.2 to 0.6 too high, so a large birefringence may be half the real one, and a small one many times too small or of the wrong sign.", "The onsets share the error of HSE06's gap. We have no test on such crystals, and in our tests on other compounds of early transition metals HSE06 was usually wider than the measured gap, mostly an edge of absorption, by 0.4 to 1.0 eV.", "The remaining notes are on the crystal's structure and ground state.", "In our tests on five chlorides and bromides, the gap in r²SCAN with a U was up to 1.5 eV too narrow. We have tested no fluoride, whose gap may be several eV too narrow."], "caution": "The crystal's structure or ground state is in some doubt; see the notes after the results.", "structure": {"cell": {"a": 4.931, "b": 14.258, "c": 4.927, "beta": 97.97}, "sites": [["In", "2a", 0, 0, 0], ["Ga", "2b", 0, 0.6685, 0.5], ["Ti", "2a", 0, 0.286, 0], ["F", "4c", 0.1837, 0.3815, 0.8355], ["F", "4c", 0.18, 0.1943, 0.8232], ["F", "4c", 0.2106, 0.782, 0.7038]], "relaxed_in": "r²SCAN+U (U = 1.4 eV on Ti)", "starting_structure": "a calculated one from the Alexandria database"}, "values": {"refractive_index_at_long_wavelengths": 1.79, "electronic_permittivity": 3.22, "refractive_index_at_589_nm": 1.89, "refractive_index_at_589_nm_by_polarisation": {"at 38° from c": 1.85, "along b": 1.87, "at 46° from a": 1.94}, "birefringence_at_long_wavelengths": 0.055, "birefringence_at_589_nm": 0.086, "abbe_number": 9.6, "onset_of_direct_absorption_at_1_per_μm_eV": 3.04, "onset_above_band_gap_eV": 0.19, "onset_of_direct_absorption_at_10_per_μm_eV": 3.2, "direct_absorption_at_589_nm_per_μm": 0, "efficiency_of_an_ideal_solar_cell_0.5_μm_thick_by_direct_absorption_percent": 3.8}, "ground_state": {"method": "r²SCAN+U", "program": "dft", "energy_above_hull_meV_per_atom": 150, "magnetic_order": "none"}, "notes_on_the_results": {"notes": ["Every transition is moved up by 0.74 eV, which makes the least direct gap 2.99 eV, as in HSE06. The band gap in HSE06 is 2.85 eV, and without phonons nothing is absorbed between the two.", "The transition across r²SCAN+U's least direct gap, at Γ, is weak: its Kane energy 2|p|²/m is 0.06 eV, as a mean over polarisations. The first transition at that point whose mean Kane energy is 1 eV or more lies 1.99 eV higher.", "Some polarisation reaches 1 per μm at 3.02 eV, and at 3.16 eV all of them do, a spread of 0.15 eV. The first polarisation lies along b and the last at 31° from c, 90° apart.", "Up to 10 eV, the mean ε₂, smoothed by 0.1 eV, has 5 peaks, of which the lowest in energy and the most prominent are 1.8 at 3.3 eV, 4.0 at 4.9 eV, 3.2 at 5.5 eV and 3.9 at 7.0 eV.", "Sunlight (AM1.5G) offers 2.7 mA/cm² above the band gap of 2.85 eV, of which a film 500 nm thick on a mirror, with no reflection at its front, absorbs 1.6 by direct transitions. With only the radiative loss of a perfect absorber with that gap, a film's efficiency would be 3.8%.", "The remaining notes are on the crystal's structure and ground state.", "The crystal's relaxation moved far from the starting structure."]}, "run_times": {"this_property": ["HSE06 single point with band energies (9 atoms, 60 k-points, bands at 4 k-points): 17 s on 16 vCPUs (AMD EPYC).", "r²SCAN+U single point with independent-particle optics (9 atoms, 240 k-points, 79 bands, k·p interpolation between the k-points): 97 s on 4 vCPUs (Intel Xeon).", "r²SCAN+U single point with independent-particle optics (9 atoms, 240 k-points, 1 k-point for the optics, 20 empty bands): 60 s on 4 vCPUs (Intel Xeon).", "Together these used 15 vCPU-minutes."]}}